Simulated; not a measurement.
{"pair": "O–Mn", "atomic_numbers": [8, 25], "series": ["Short-range repulsion between O and another atom", "Short-range repulsion between Mn and another atom"], "about": "The energy of two neutral atoms as they're pushed together, over that of the separate atoms in the same method. It sets how an ion scatters and slows in plasma etching, sputtering and implantation. Each value is that of the lowest electronic state found with the nuclei at rest. A real collision can be too fast to stay in that state, and can eject electrons, and in a solid the neighbours change the last few eV.", "method": "All-electron calculations in PySCF, spin-unrestricted, with scalar relativity (spin-free X2C), Gaussian nuclei, density fitting and no spin–orbit coupling. The basis is Dyall's uncontracted all-electron triple-zeta one, to which we added even-tempered diffuse functions, and d and f functions in its gaps. It has no counterpoise correction. Of the functionals, r²SCAN is the main one, and only ωB97M-V has a term for dispersion.", "search": "At each distance r²SCAN searched the spins and the numbers of filled σ, π, δ and φ orbitals, in the like double-zeta basis, with real orbitals and the symmetry C2v. It moved one electron at a time, tried the neighbouring distances' configurations and orbitals, and tried opposite spins on the two atoms. The other methods ranked up to twelve of its configurations within 2 eV of its lowest, in that basis. Its own lowest few and each of theirs were then run in the triple-zeta basis, where each method gives its lowest. They all start from r²SCAN's orbitals, so they can miss a state that it puts higher or lacks, as where Hartree–Fock would part the two spins further, or slide into another of the same symmetry. No solution's stability was tested, so one may be a saddle point, and too high. For each free atom, up to eight within 2 eV were run in every method. A d-block atom was also run from every high-spin filling of its s and d orbitals, and of their hybrids. Under about 100 eV, Hartree–Fock then made a like search of its own for the pair, and gives the lower of its two results. MP2 and CCSD(T) weren't run on that search's states.", "correlated_methods": "CCSD(T) is unrestricted MP2 in the triple-zeta basis, plus the difference between CCSD(T) and MP2 in the double-zeta one, without its highest empty orbitals. For the pair it's the lowest over the configurations that are lowest in r²SCAN, ωB97M-V or MP2. A run with an amplitude over 0.6 has broken down, and isn't counted, for the pair or for an atom. CCSD(T) also needs the same Hartree–Fock determinant in both bases. So under 100 eV it isn't given where a jump in the difference between their MP2 correlation energies suggests otherwise, as at about 0.2% of points. MP2 and CCSD(T) correlate all 33 electrons.", "formulas": "ZBL, Kr–C and Molière aren't calculations of this pair. They're the general screened Coulomb formulas that simulators of sputtering and implantation use, with the last two on Firsov's screening length, as in SDTrimSP's manual (Mutzke et al., report IPP 2019-02).", "numerical_checks": "A sample of 89 pairs was searched again, about twice as widely. Atoms with open d shells are the hardest to search, and there is one such atom in 39 of those pairs, and two in 14. Of the sample's 1845 distances, the second search was over 0.05 eV lower at 5 (at worst by 0.08 eV, for Mg–La at 2.2 Å, or 4% of its energy of 2.11 eV), and the first at 4 (at worst by 0.12 eV, for Br–Zr at 2 Å, or 7.1% of its energy of -1.67 eV). At 24 test geometries of 12 pairs, a much finer grid, exact integrals on the same density, and dropping fewer nearly dependent functions each moved r²SCAN's repulsion by at most 0.004 eV, and at most 0.7%.", "lab_check": "This sort of pair hasn't been checked against measurements, which we have only for pairs of noble gases. Pairs of noble gases missed our check against 26 curves of 14 pairs, which were fitted to the scattering of fast beams between 1954 and 1974, and mostly come from one review (Leonas, Sov. Phys. Usp. 15, 266 (1973)). At the middles of those curves, from 0.4 to 78 eV, r²SCAN's closest approach is off by a mean 5.4% (the mark was 5%, the signed mean is +3.7% and the worst 13%), CCSD(T)'s by 5.4% and the ZBL formula's by 9.7%. In its changes between pairs, of a mean 0.61 Å, r²SCAN is off by 21% (the mark was a third), with the right sign in 219 of the 222 over 0.1 Å.", "free_atoms_in_r²SCAN": {"O": {"spin": 2, "highest_filled_level_eV": -7.9}, "Mn": {"spin": 5, "highest_filled_level_eV": -4.55}}, "energies_eV": [{"distance_Å": 0.125, "r²SCAN": 9824.9, "LDA": 9814.2, "PBE0": 9824.5, "ωB97M-V": 9827.7, "Hartree–Fock": 9833.6, "MP2": 9826.6, "CCSD(T)": 9828.1, "ZBL": 9663.0, "Kr–C": 9897.8, "Molière": 9471.8}, {"distance_Å": 0.15, "r²SCAN": 7140.5, "LDA": 7130.3, "PBE0": 7140.1, "ωB97M-V": 7143.1, "Hartree–Fock": 7148.5, "MP2": 7142.2, "CCSD(T)": 7143.5, "ZBL": 7033.9, "Kr–C": 7224.9, "Molière": 6924.1}, {"distance_Å": 0.2, "r²SCAN": 4076.5, "LDA": 4067.5, "PBE0": 4076.0, "ωB97M-V": 4078.1, "Hartree–Fock": 4082.5, "MP2": 4077.1, "CCSD(T)": 4077.9, "ZBL": 4093.7, "Kr–C": 4249.7, "Molière": 4092.8}, {"distance_Å": 0.25, "r²SCAN": 2518.3, "LDA": 2510.4, "PBE0": 2517.9, "ωB97M-V": 2519.7, "Hartree–Fock": 2523.4, "MP2": 2518.1, "CCSD(T)": 2519.0, "ZBL": 2584.7, "Kr–C": 2723.6, "Molière": 2652.3}, {"distance_Å": 0.3, "r²SCAN": 1664.7, "LDA": 1657.5, "PBE0": 1664.3, "ωB97M-V": 1666.1, "Hartree–Fock": 1669.2, "MP2": 1664.4, "CCSD(T)": 1665.3, "ZBL": 1723.2, "Kr–C": 1845.4, "Molière": 1830.7}, {"distance_Å": 0.35, "r²SCAN": 1160.7, "LDA": 1154.1, "PBE0": 1160.3, "ωB97M-V": 1162.1, "Hartree–Fock": 1165.0, "MP2": 1160.7, "CCSD(T)": 1161.5, "ZBL": 1195.6, "Kr–C": 1300.1, "Molière": 1322.3}, {"distance_Å": 0.4, "r²SCAN": 831.9, "LDA": 825.9, "PBE0": 831.7, "ωB97M-V": 833.2, "Hartree–Fock": 836.4, "MP2": 832.3, "CCSD(T)": 833.1, "ZBL": 855.8, "Kr–C": 943.1, "Molière": 987.7}, {"distance_Å": 0.45, "r²SCAN": 597.0, "LDA": 591.1, "PBE0": 596.8, "ωB97M-V": 598.2, "Hartree–Fock": 601.9, "MP2": 597.2, "CCSD(T)": 598.3, "ZBL": 628.2, "Kr–C": 699.9, "Molière": 756.6}, {"distance_Å": 0.5, "r²SCAN": 423.4, "LDA": 418.0, "PBE0": 423.3, "ωB97M-V": 424.6, "Hartree–Fock": 429.4, "MP2": 422.8, "CCSD(T)": 424.8, "ZBL": 470.9, "Kr–C": 529.3, "Molière": 590.8}, {"distance_Å": 0.6, "r²SCAN": 214.9, "LDA": 210.6, "PBE0": 214.9, "ωB97M-V": 215.8, "Hartree–Fock": 221.2, "MP2": 214.0, "CCSD(T)": 216.0, "ZBL": 278.0, "Kr–C": 316.6, "Molière": 375.5}, {"distance_Å": 0.7, "r²SCAN": 113.6, "LDA": 109.8, "PBE0": 113.7, "ωB97M-V": 114.3, "Hartree–Fock": 120.0, "MP2": 112.7, "CCSD(T)": 114.7, "ZBL": 172.8, "Kr–C": 198.6, "Molière": 247.9}, {"distance_Å": 0.8, "r²SCAN": 62.56, "LDA": 58.99, "PBE0": 62.66, "ωB97M-V": 63.1, "Hartree–Fock": 69.21, "MP2": 61.78, "CCSD(T)": 63.63, "ZBL": 111.5, "Kr–C": 129.2, "Molière": 167.8}, {"distance_Å": 0.9, "r²SCAN": 35.19, "LDA": 31.82, "PBE0": 35.38, "ωB97M-V": 35.68, "Hartree–Fock": 42.0, "MP2": 34.6, "CCSD(T)": 36.29, "ZBL": 74.17, "Kr–C": 86.61, "Molière": 115.7}, {"distance_Å": 1.0, "r²SCAN": 19.33, "LDA": 16.07, "PBE0": 19.65, "ωB97M-V": 19.86, "Hartree–Fock": 26.47, "MP2": 18.92, "CCSD(T)": 20.47, "ZBL": 50.49, "Kr–C": 59.43, "Molière": 80.79}, {"distance_Å": 1.1, "r²SCAN": 9.482, "LDA": 6.552, "PBE0": 10.04, "ωB97M-V": 10.13, "Hartree–Fock": 16.12, "MP2": 9.376, "CCSD(T)": 10.61, "ZBL": 35.05, "Kr–C": 41.55, "Molière": 57.04}, {"distance_Å": 1.2, "r²SCAN": 2.906, "LDA": 0.78, "PBE0": 3.689, "ωB97M-V": 4.183, "Hartree–Fock": 9.172, "MP2": 3.495, "CCSD(T)": 4.551, "ZBL": 24.73, "Kr–C": 29.5, "Molière": 40.61}, {"distance_Å": 1.3, "r²SCAN": -1.227, "LDA": -3.065, "PBE0": -0.391, "ωB97M-V": 0.084, "Hartree–Fock": 4.831, "MP2": -0.203, "CCSD(T)": 0.381, "ZBL": 17.71, "Kr–C": 21.2, "Molière": 29.12}, {"distance_Å": 1.4, "r²SCAN": -3.495, "LDA": -5.217, "PBE0": -2.632, "ωB97M-V": -2.169, "Hartree–Fock": 2.201, "MP2": -1.822, "CCSD(T)": -1.91, "ZBL": 12.85, "Kr–C": 15.39, "Molière": 21.01}], "closest_approach": {"about": "The turning point of a head-on collision with that energy in the centre-of-mass frame, by interpolating each method's energies.", "values": [{"energy_eV": 1, "distance_Å": {"r²SCAN": 1.24, "LDA": 1.195, "PBE0": 1.259, "ωB97M-V": 1.272, "MP2": 1.259, "CCSD(T)": 1.281, "ZBL": 2.35, "Kr–C": 2.336, "Molière": 2.394}, "formulas'_errors_in_%_of_r²SCAN's_distance": {"ZBL": 89.6, "Kr–C": 88.4, "Molière": 93.1}, "of_the_methods_but_Hartree–Fock": {"spread_in_%_of_r²SCAN's_distance": 6.9, "against_ZBL": "all stop the atoms closer together"}}, {"energy_eV": 3, "distance_Å": {"r²SCAN": 1.198, "LDA": 1.156, "PBE0": 1.214, "ωB97M-V": 1.224, "Hartree–Fock": 1.363, "MP2": 1.211, "CCSD(T)": 1.232, "ZBL": 1.906, "Kr–C": 1.946, "Molière": 2.025}, "formulas'_errors_in_%_of_r²SCAN's_distance": {"ZBL": 59.1, "Kr–C": 62.4, "Molière": 69.0}, "of_the_methods_but_Hartree–Fock": {"spread_in_%_of_r²SCAN's_distance": 6.3, "against_ZBL": "all stop the atoms closer together"}}, {"energy_eV": 10, "distance_Å": {"r²SCAN": 1.094, "LDA": 1.058, "PBE0": 1.1, "ωB97M-V": 1.102, "Hartree–Fock": 1.185, "MP2": 1.092, "CCSD(T)": 1.108, "ZBL": 1.481, "Kr–C": 1.539, "Molière": 1.633}, "formulas'_errors_in_%_of_r²SCAN's_distance": {"ZBL": 35.4, "Kr–C": 40.7, "Molière": 49.3}, "of_the_methods_but_Hartree–Fock": {"spread_in_%_of_r²SCAN's_distance": 4.6, "against_ZBL": "all stop the atoms closer together"}}, {"energy_eV": 30, "distance_Å": {"r²SCAN": 0.927, "LDA": 0.909, "PBE0": 0.929, "ωB97M-V": 0.93, "Hartree–Fock": 0.973, "MP2": 0.924, "CCSD(T)": 0.934, "ZBL": 1.144, "Kr–C": 1.195, "Molière": 1.291}, "formulas'_errors_in_%_of_r²SCAN's_distance": {"ZBL": 23.4, "Kr–C": 28.9, "Molière": 39.2}, "of_the_methods_but_Hartree–Fock": {"spread_in_%_of_r²SCAN's_distance": 2.7, "against_ZBL": "all stop the atoms closer together"}}, {"energy_eV": 100, "distance_Å": {"r²SCAN": 0.721, "LDA": 0.715, "PBE0": 0.721, "ωB97M-V": 0.722, "Hartree–Fock": 0.732, "MP2": 0.72, "CCSD(T)": 0.723, "ZBL": 0.826, "Kr–C": 0.863, "Molière": 0.94}, "formulas'_errors_in_%_of_r²SCAN's_distance": {"ZBL": 14.6, "Kr–C": 19.7, "Molière": 30.4}, "of_the_methods_but_Hartree–Fock": {"spread_in_%_of_r²SCAN's_distance": 1.1, "against_ZBL": "all stop the atoms closer together"}}, {"energy_eV": 300, "distance_Å": {"r²SCAN": 0.55, "LDA": 0.548, "PBE0": 0.55, "ωB97M-V": 0.551, "Hartree–Fock": 0.553, "MP2": 0.55, "CCSD(T)": 0.551, "ZBL": 0.585, "Kr–C": 0.611, "Molière": 0.653}, "formulas'_errors_in_%_of_r²SCAN's_distance": {"ZBL": 6.3, "Kr–C": 11.1, "Molière": 18.7}, "of_the_methods_but_Hartree–Fock": {"spread_in_%_of_r²SCAN's_distance": 0.5, "against_ZBL": "all stop the atoms closer together"}}, {"energy_eV": 1000, "distance_Å": {"r²SCAN": 0.3721, "LDA": 0.3712, "PBE0": 0.3721, "ωB97M-V": 0.3723, "Hartree–Fock": 0.3728, "MP2": 0.3721, "CCSD(T)": 0.3723, "ZBL": 0.3762, "Kr–C": 0.3906, "Molière": 0.3978}, "formulas'_errors_in_%_of_r²SCAN's_distance": {"ZBL": 1.1, "Kr–C": 5.0, "Molière": 6.9}, "of_the_methods_but_Hartree–Fock": {"spread_in_%_of_r²SCAN's_distance": 0.3, "against_ZBL": "all stop the atoms closer together"}}, {"energy_eV": 3000, "distance_Å": {"r²SCAN": 0.2309, "LDA": 0.2306, "PBE0": 0.2309, "ωB97M-V": 0.231, "Hartree–Fock": 0.2311, "MP2": 0.2309, "CCSD(T)": 0.231, "ZBL": 0.233, "Kr–C": 0.2385, "Molière": 0.2349}, "formulas'_errors_in_%_of_r²SCAN's_distance": {"ZBL": 0.9, "Kr–C": 3.3, "Molière": 1.7}, "of_the_methods_but_Hartree–Fock": {"spread_in_%_of_r²SCAN's_distance": 0.1, "against_ZBL": "all stop the atoms closer together"}}]}, "momentum_transfer_cross_section": {"about": "The classical scattering integral of 1 − cos θ over the impact area, at that energy in the centre-of-mass frame, by our own quadrature. A calculated curve counts only where it's positive, so the pair's attraction is left out. The nuclear stopping is the energy that the moving atom loses to one at rest, integrated over the impact area, and so is that area times half its loss in a head-on collision. It's for the elements' mean masses, and leaves out electronic stopping.", "values": [{"energy_eV": 100, "area_Å²": {"r²SCAN": 1.95, "LDA": 1.9, "PBE0": 1.94, "ωB97M-V": 1.95, "MP2": 1.93, "CCSD(T)": 1.96, "ZBL": 2.65, "Kr–C": 2.9, "Molière": 3.43}, "formulas'_errors_in_%_of_r²SCAN's_area": {"ZBL": 36.1, "Kr–C": 48.9, "Molière": 76.5}, "nuclear_stopping": {"O on Mn": {"energy_in_the_laboratory_eV": 129, "eV_Å²": {"r²SCAN": 87.8, "ZBL": 119.0}}, "Mn on O": {"energy_in_the_laboratory_eV": 443, "eV_Å²": {"r²SCAN": 301.0, "ZBL": 410.0}}}}, {"energy_eV": 300, "area_Å²": {"r²SCAN": 1.16, "LDA": 1.15, "PBE0": 1.16, "ωB97M-V": 1.16, "MP2": 1.15, "CCSD(T)": 1.16, "ZBL": 1.38, "Kr–C": 1.51, "Molière": 1.77}, "formulas'_errors_in_%_of_r²SCAN's_area": {"ZBL": 19.7, "Kr–C": 30.9, "Molière": 53.3}, "nuclear_stopping": {"O on Mn": {"energy_in_the_laboratory_eV": 387, "eV_Å²": {"r²SCAN": 157.0, "ZBL": 187.0}}, "Mn on O": {"energy_in_the_laboratory_eV": 1330, "eV_Å²": {"r²SCAN": 537.0, "ZBL": 643.0}}}}, {"energy_eV": 1000, "area_Å²": {"r²SCAN": 0.582, "LDA": 0.579, "PBE0": 0.582, "ωB97M-V": 0.583, "MP2": 0.582, "CCSD(T)": 0.583, "ZBL": 0.607, "Kr–C": 0.66, "Molière": 0.718}, "formulas'_errors_in_%_of_r²SCAN's_area": {"ZBL": 4.3, "Kr–C": 13.3, "Molière": 23.4}, "nuclear_stopping": {"O on Mn": {"energy_in_the_laboratory_eV": 1291, "eV_Å²": {"r²SCAN": 263.0, "ZBL": 274.0}}, "Mn on O": {"energy_in_the_laboratory_eV": 4434, "eV_Å²": {"r²SCAN": 902.0, "ZBL": 940.0}}}}, {"energy_eV": 3000, "area_Å²": {"r²SCAN": 0.247, "LDA": 0.246, "PBE0": 0.247, "ωB97M-V": 0.247, "MP2": 0.247, "CCSD(T)": 0.247, "ZBL": 0.252, "Kr–C": 0.268, "Molière": 0.269}, "formulas'_errors_in_%_of_r²SCAN's_area": {"ZBL": 2.0, "Kr–C": 8.5, "Molière": 9.1}, "nuclear_stopping": {"O on Mn": {"energy_in_the_laboratory_eV": 3874, "eV_Å²": {"r²SCAN": 334.0, "ZBL": 341.0}}, "Mn on O": {"energy_in_the_laboratory_eV": 13302, "eV_Å²": {"r²SCAN": 1150.0, "ZBL": 1170.0}}}}]}, "electronic_states": {"about": "In r²SCAN. The screening is the energy as a share of the bare nuclei's repulsion. The spin is the excess of electrons with one spin over those with the other, or 2S. Where S² is well over S(S + 1), the determinant mixes several spin states, and its spin needn't be the true ground state's. Other methods' spins are given where their lowest configuration's differs. A dipole is positive if the second atom's end is. The next configuration's energy is over the lowest's, and is given only where one that was run lies within 1 eV. It has to differ in its numbers of σ, π, δ or φ electrons, or of doubly filled orbitals.", "values": [{"distance_Å": 0.125, "screening": 0.426, "electrons": "15 σ, 14 π, 4 δ", "spin": 3, "S²": 3.75, "highest_filled_level_eV": -5.22, "dipole_D": -0.29, "next_configuration_eV": 0.71, "starts_tried": 9}, {"distance_Å": 0.15, "screening": 0.372, "electrons": "15 σ, 14 π, 4 δ", "spin": 3, "S²": 3.75, "highest_filled_level_eV": -5.1, "dipole_D": 0.1, "next_configuration_eV": 0.5, "starts_tried": 11}, {"distance_Å": 0.2, "screening": 0.283, "electrons": "16 σ, 13 π, 4 δ", "spin": 1, "S²": 0.81, "highest_filled_level_eV": -4.08, "dipole_D": -0.28, "spin_in_other_methods": {"Hartree–Fock": 3}, "next_configuration_eV": 0.39, "starts_tried": 12}, {"distance_Å": 0.25, "screening": 0.219, "electrons": "16 σ, 13 π, 4 δ", "spin": 1, "S²": 0.78, "highest_filled_level_eV": -3.79, "dipole_D": 0.5, "spin_in_other_methods": {"Hartree–Fock": 3}, "next_configuration_eV": 0.77, "starts_tried": 11}, {"distance_Å": 0.3, "screening": 0.173, "electrons": "16 σ, 13 π, 4 δ", "spin": 1, "S²": 0.78, "highest_filled_level_eV": -3.96, "dipole_D": 0.45, "spin_in_other_methods": {"Hartree–Fock": 3}, "next_configuration_eV": 0.59, "starts_tried": 11}, {"distance_Å": 0.35, "screening": 0.141, "electrons": "16 σ, 13 π, 4 δ", "spin": 1, "S²": 0.79, "highest_filled_level_eV": -4.25, "dipole_D": -0.01, "spin_in_other_methods": {"Hartree–Fock": 3}, "next_configuration_eV": 0.25, "starts_tried": 11}, {"distance_Å": 0.4, "screening": 0.116, "electrons": "15 σ, 14 π, 4 δ", "spin": 3, "S²": 3.75, "highest_filled_level_eV": -4.4, "dipole_D": 0.88, "spin_in_other_methods": {"LDA": 1, "PBE0": 1, "ωB97M-V": 1, "CCSD(T)": 1}, "next_configuration_eV": 0.05, "starts_tried": 12}, {"distance_Å": 0.45, "screening": 0.0933, "electrons": "17 σ, 12 π, 4 δ", "spin": 1, "S²": 0.75, "highest_filled_level_eV": -4.03, "dipole_D": -0.72, "spin_in_other_methods": {"Hartree–Fock": 3}, "next_configuration_eV": 0.03, "starts_tried": 13}, {"distance_Å": 0.5, "screening": 0.0735, "electrons": "17 σ, 12 π, 4 δ", "spin": 1, "S²": 0.75, "highest_filled_level_eV": -3.41, "dipole_D": -0.67, "spin_in_other_methods": {"Hartree–Fock": 3}, "next_configuration_eV": 0.88, "starts_tried": 10}, {"distance_Å": 0.6, "screening": 0.0448, "electrons": "17 σ, 12 π, 4 δ", "spin": 1, "S²": 0.75, "highest_filled_level_eV": -3.15, "dipole_D": -2.61, "next_configuration_eV": 0.8, "starts_tried": 15}, {"distance_Å": 0.7, "screening": 0.0276, "electrons": "17 σ, 12 π, 4 δ", "spin": 1, "S²": 0.75, "highest_filled_level_eV": -3.14, "dipole_D": -3.37, "next_configuration_eV": 0.92, "starts_tried": 14}, {"distance_Å": 0.8, "screening": 0.0174, "electrons": "17 σ, 12 π, 4 δ", "spin": 1, "S²": 0.75, "highest_filled_level_eV": -3.28, "dipole_D": -3.34, "spin_in_other_methods": {"Hartree–Fock": 3}, "starts_tried": 14}, {"distance_Å": 0.9, "screening": 0.011, "electrons": "17 σ, 12 π, 4 δ", "spin": 1, "S²": 0.75, "highest_filled_level_eV": -2.91, "dipole_D": -2.74, "spin_in_other_methods": {"Hartree–Fock": 3}, "next_configuration_eV": 0.77, "starts_tried": 14}, {"distance_Å": 1.0, "screening": 0.00671, "electrons": "17 σ, 12 π, 4 δ", "spin": 1, "S²": 0.75, "highest_filled_level_eV": -2.76, "dipole_D": -1.82, "spin_in_other_methods": {"Hartree–Fock": 3}, "next_configuration_eV": 0.17, "starts_tried": 19}, {"distance_Å": 1.1, "screening": 0.00362, "electrons": "18 σ, 12 π, 3 δ", "spin": 1, "S²": 0.76, "highest_filled_level_eV": -4.32, "dipole_D": -1.83, "spin_in_other_methods": {"Hartree–Fock": 5}, "next_configuration_eV": 0.0, "starts_tried": 20}, {"distance_Å": 1.2, "screening": 0.00121, "electrons": "17 σ, 14 π, 2 δ", "spin": 5, "S²": 8.76, "highest_filled_level_eV": -4.6, "dipole_D": 0.67, "spin_in_other_methods": {"LDA": 1, "MP2": 1}, "next_configuration_eV": 0.34, "starts_tried": 35}, {"distance_Å": 1.3, "screening": -0.000554, "electrons": "17 σ, 14 π, 2 δ", "spin": 5, "S²": 8.77, "highest_filled_level_eV": -4.92, "dipole_D": 1.69, "next_configuration_eV": 0.85, "starts_tried": 30}, {"distance_Å": 1.4, "screening": -0.0017, "electrons": "17 σ, 14 π, 2 δ", "spin": 5, "S²": 8.78, "highest_filled_level_eV": -5.22, "dipole_D": 2.66, "starts_tried": 29}]}, "convergence_with_the_basis": [{"distance_Å": 0.25, "r²SCAN_eV": {"double_zeta": 2542.1, "triple_zeta": 2518.3, "quadruple_zeta": 2517.5}, "triple_over_quadruple_in_%": 0.0}, {"distance_Å": 0.6, "r²SCAN_eV": {"double_zeta": 220.3, "triple_zeta": 214.9, "quadruple_zeta": 214.5}, "triple_over_quadruple_in_%": 0.2}, {"distance_Å": 0.9, "r²SCAN_eV": {"double_zeta": 36.24, "triple_zeta": 35.19, "quadruple_zeta": 35.07}, "triple_over_quadruple_in_%": 0.3}, {"distance_Å": 1.2, "r²SCAN_eV": {"double_zeta": 3.054, "triple_zeta": 2.906, "quadruple_zeta": 2.893}, "triple_over_quadruple_in_%": 0.5}], "against_VASP": {"about": "How close VASP's PAW files can come. These are other runs than those above: r²SCAN without spin and with Fermi smearing of 0.3 eV, for the pair and its atoms, so that both codes treat spin and occupations alike. The values are free energies. VASP had its PBE-made files, a cubic box of 11 Å and the stated cutoff. Its error is against PySCF with all electrons, and includes those of its frozen cores, its overlapping spheres, its cutoff and its box, and that of PySCF's basis. The box's reached 3.5% in tests with Cs, at 3 eV. VASP's error is given as a percentage only where the all-electron repulsion is over 3 eV. A null is a run that didn't converge or finish, as VASP's may not where its spheres overlap far.", "values": [{"distance_Å": 0.7, "all_electrons_eV": 107.1, "VASP_eV": {"O and Mn at 400 eV": 103.3, "O and Mn_pv at 400 eV": 161.4, "O_h_GW and Mn_sv_GW at 900 eV": 132.6}, "error_in_%": {"O and Mn at 400 eV": -3.5, "O and Mn_pv at 400 eV": 50.7, "O_h_GW and Mn_sv_GW at 900 eV": 23.8}}, {"distance_Å": 0.8, "all_electrons_eV": 56.03, "VASP_eV": {"O and Mn at 400 eV": 58.06, "O and Mn_pv at 400 eV": 89.52, "O_h_GW and Mn_sv_GW at 900 eV": 66.01}, "error_in_%": {"O and Mn at 400 eV": 3.6, "O and Mn_pv at 400 eV": 59.8, "O_h_GW and Mn_sv_GW at 900 eV": 17.8}}, {"distance_Å": 0.9, "all_electrons_eV": 28.57, "VASP_eV": {"O and Mn at 400 eV": 30.84, "O and Mn_pv at 400 eV": 47.83, "O_h_GW and Mn_sv_GW at 900 eV": 32.05}, "error_in_%": {"O and Mn at 400 eV": 8.0, "O and Mn_pv at 400 eV": 67.4, "O_h_GW and Mn_sv_GW at 900 eV": 12.2}}, {"distance_Å": 1.0, "all_electrons_eV": 12.57, "VASP_eV": {"O and Mn at 400 eV": 14.3, "O and Mn_pv at 400 eV": 22.66, "O_h_GW and Mn_sv_GW at 900 eV": 13.83}, "error_in_%": {"O and Mn at 400 eV": 13.8, "O and Mn_pv at 400 eV": 80.2, "O_h_GW and Mn_sv_GW at 900 eV": 10.0}}, {"distance_Å": 1.1, "all_electrons_eV": 2.832, "VASP_eV": {"O and Mn at 400 eV": 4.217, "O and Mn_pv at 400 eV": 7.604, "O_h_GW and Mn_sv_GW at 900 eV": 3.284}}, {"distance_Å": 1.2, "all_electrons_eV": -2.988, "VASP_eV": {"O and Mn at 400 eV": -1.892, "O and Mn_pv at 400 eV": -0.857, "O_h_GW and Mn_sv_GW at 900 eV": -2.816}}, {"distance_Å": 1.3, "all_electrons_eV": -6.246, "VASP_eV": {"O and Mn at 400 eV": -5.464, "O and Mn_pv at 400 eV": -5.29, "O_h_GW and Mn_sv_GW at 900 eV": -6.158}}, {"distance_Å": 1.4, "all_electrons_eV": -7.859, "VASP_eV": {"O and Mn at 400 eV": -7.371, "O and Mn_pv at 400 eV": -7.409, "O_h_GW and Mn_sv_GW at 900 eV": -7.807}}, {"distance_Å": 1.5, "all_electrons_eV": -8.444, "VASP_eV": {"O and Mn at 400 eV": -8.172, "O and Mn_pv at 400 eV": -8.223, "O_h_GW and Mn_sv_GW at 900 eV": -8.413}}, {"distance_Å": 1.6, "all_electrons_eV": -8.412, "VASP_eV": {"O and Mn at 400 eV": -8.267, "O and Mn_pv at 400 eV": -8.298, "O_h_GW and Mn_sv_GW at 900 eV": -8.391}}, {"distance_Å": 1.8, "all_electrons_eV": -7.454, "VASP_eV": {"O and Mn at 400 eV": -7.404, "O and Mn_pv at 400 eV": -7.413, "O_h_GW and Mn_sv_GW at 900 eV": -7.443}}]}, "run_times": ["a free atom's levels in PySCF, in r²SCAN and then Hartree–Fock, to choose its frozen core, 2 runs (1 atoms): 2 to 7 s each on 16 vCPUs (AMD EPYC).", "all-electron runs of a free atom in PySCF: a search of its configurations in r²SCAN, and then LDA, PBE0, ωB97M-V, Hartree–Fock, MP2 and CCSD(T), 2 runs (1 atoms): 5 to 100 s each on 16 vCPUs (AMD EPYC, Intel Xeon).", "all-electron runs of the pair at each distance in PySCF: a search of its configurations in r²SCAN, and then LDA, PBE0, ωB97M-V, Hartree–Fock, MP2 and CCSD(T) (2 atoms): 2,426 s on 16 vCPUs (AMD EPYC).", "a search of the pair's configurations, in all-electron Hartree–Fock in PySCF (2 atoms): 232 s on 16 vCPUs (Intel Xeon).", "all-electron runs of a free atom in PySCF, from each high-spin filling of its s and d orbitals: r²SCAN, LDA, PBE0, ωB97M-V, Hartree–Fock, MP2 and CCSD(T) (1 atoms): 86 s on 16 vCPUs (AMD EPYC).", "all-electron r²SCAN single points without spin in PySCF, of the pair and its atoms (2 atoms): 65 s on 16 vCPUs (AMD EPYC)."]}